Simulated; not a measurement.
{"formula": "Sr2RhH7", "space_group": "C2/c", "property": "band gap", "method": {"name": "HSE06, without phonons or spin–orbit coupling, but for the values that name the coupling", "program": "dft", "known_error": "In our tests on 13 compounds of Ru, Rh or Os without moments, to which it gave under 2.3 eV, HSE06's gap was always wider than the measured one, by 0.35 eV on average."}, "notes": ["If this gap lies between the filled and the empty d levels of Rh, excitations within that shell can absorb light far below it."], "structure": {"cell": {"a": 13.575, "b": 9.613, "c": 8.082, "beta": 114.06}, "sites": [["Sr", "8f", 0.0948, 0.1679, 0.0258], ["Sr", "8f", 0.1426, 0.4277, 0.4736], ["Rh", "8f", 0.17, 0.1463, 0.6978], ["H", "8f", 0.0527, 0.4001, 0.1271], ["H", "8f", 0.0799, 0.0433, 0.7216], ["H", "8f", 0.0999, 0.1484, 0.4743], ["H", "8f", 0.1018, 0.2849, 0.7227], ["H", "8f", 0.237, 0.0087, 0.6827], ["H", "8f", 0.2371, 0.2541, 0.3255], ["H", "8f", 0.2439, 0.1442, 0.9172]], "relaxed_in": "r²SCAN", "starting_structure": "a guess, made by putting other elements into another crystal's structure, and relaxing or resizing it with learned potentials"}, "values": {"band_gap_eV": 3.69, "gap_type": "direct", "valence_top_at": "Γ", "conduction_bottom_at": "Γ", "least_direct_gap_eV": 3.69, "band_gap_with_spin_orbit_eV": 3.69}, "ground_state": {"method": "r²SCAN", "program": "dft", "energy_above_hull_meV_per_atom": 0, "band_gap_eV": 2.95, "magnetic_order": "none"}, "notes_on_the_results": {"notes": ["Spin–orbit coupling doesn't change the gap in r²SCAN on this structure, and so is taken not to change HSE06's."]}, "run_times": {"this_property": ["HSE06 single point with band energies (40 atoms, 3×3×3 k-mesh, bands at 7 k-points): 35 s on 16 vCPUs (Intel Xeon).", "r²SCAN+SOC single point with band energies (40 atoms, 24 k-points, with a search for the band edges over many further k-points): 28 s on 16 vCPUs (Intel Xeon).", "Together these used 17 vCPU-minutes.", "Of these, the runs added for a study of the band edges with spin–orbit coupling (methods run: r²SCAN+SOC) used 7.5 vCPU-minutes.", "A calculation may also rest on runs that weren't added for it."]}}